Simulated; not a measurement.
{"formula": "Ag3NSeO3", "space_group": "R3c", "property": "doping limits", "method": {"name": "r²SCAN supercells of the charged native defects, at one k-point, corrected for their size, and set against HSE06's band edges", "program": "VASP 6.6.1, with our DFT code for the band edges and the permittivity, and pydefect 0.10.1 for the correction", "known_error": "Where two crystals' limits differed by 0.75 eV or more, the one with the lower value had reached the higher measured carrier density in 26 of 26 p-type pairs, mostly against three oxides, and 36 of 47 n-type ones, and in wide gaps the limits can be too hopeful by 0.7 eV or more."}, "notes": ["The limits are from vacancies of Ag, N, Se and O; the vacancy of a whole NSeO₃ ion; interstitial Ag, N, Se and O; the antisites O on N, O on Ag, O on Se, N on Ag, Ag on O, Ag on N, Se on O, Se on N, Se on Ag, N on O and N on Se. Net charges are in brackets, with any spin. With its electrons paired, each is taken at its usual charges, or, if it has none, at growing charges of both signs, up to one that is too great for it, and beyond 4 only as far as its ions' full charges lead. Unpaired electrons are tried where one of those states has a level for them. A listed state needn't be the defect's stable one anywhere in the gap, and at a high charge may include carriers that the host traps beside it. No molecular ion was calculated as an interstitial. The supercell has 64 atoms, and its images lie 10.5 Å apart. There, at one mean-value k-point, away from Γ, VASP relaxed 137 defect structures with PBEsol, and then, with r²SCAN, each defect's best at each charge that it held. A relaxation stops, often at its first step in the second functional, once it is predicted to gain under 4 meV more in the first or 8 meV in the second, and that gain is counted. One that runs out of steps may have up to 50 meV left. The size correction (after Kumagai and Oba) uses a static permittivity of 8.1 to 10.6 by axis.", "A limit is the Fermi level at which the first of these native defects costs nothing, and says nothing of whether a dopant dissolves or is shallow.", "The remaining notes are on the crystal's structure and ground state.", "r²SCAN puts Cu's and Ag's filled d levels too high, so such a compound's gap is typically 0.8 to 1.5 eV too narrow, and can close."], "caution": "Some of these results are doubtful; see the notes after them.", "structure": {"cell": {"a": 8.462, "c": 11.555}, "sites": [["Ag", "18b", 0.0609, 0.2614, 0], ["N", "6a", 0, 0, 0.068], ["Se", "6a", 0, 0, 0.2174], ["O", "18b", 0.0733, 0.2086, 0.2726]], "relaxed_in": "r²SCAN", "starting_structure": "a measured one from the Crystallography Open Database"}, "values": {"host_band_gap_eV": 1.85, "p_type_limit_above_valence_band_eV": 2.08, "n_type_limit_below_conduction_band_eV": 1.33, "growth_for_these_limits": "the one that needs the least gas"}, "ground_state": {"method": "r²SCAN", "program": "our DFT code", "energy_above_hull_meV_per_atom": 327, "magnetic_order": "none"}, "notes_on_the_results": {"notes": ["Its two limits cross in one growth, so at every Fermi level some native defect's formation energy is below zero, and by these energies the crystal would disorder or decompose in that growth.", "Aligned by the mean electrostatic potential, HSE06's valence-band top lies 0.63 eV below r²SCAN's, and its conduction-band bottom 0.30 eV above r²SCAN's, whose gap is 0.93 eV with the supercell's settings. The chemical potentials are bounded by the crystal's competing phases, calculated in our DFT code with r²SCAN at 0 K, and by N₂ and O₂ at 1000 K and 1 bar, with free energies from CODATA and the NIST-JANAF tables. Any lower form of its own formula is ignored. These energies put the crystal 325 meV per atom above its competing phases of other formulas, so it is taken as level with them, which narrows the chemical potentials' range or fixes them. No growth is in equilibrium with so unstable a crystal. Its own atoms' chemical potentials are on average 0.33 eV higher than those that are used, and one element's may be many times that, which could shift a limit either way.", "p-type limit: 2.08 eV, counted from the valence-band top into the gap. With the Fermi level there, O on N (+) costs nothing. This is with chemical potentials, counted from the elements at 0 K, of 0.00 eV for Ag, 0.00 eV for N, −0.40 eV for Se and −0.99 eV for O, in equilibrium with elemental Ag, solid Ag₂SeO₃ from the Materials Project and solid Ag₂Se from the Materials Project. By these energies the crystal can't form from N₂ and O₂ at 1000 K and 1 bar (−1.03 eV for N and −1.10 eV for O), so the growth that needs the least of those gases is taken, whether or not it is the best. For p-type doping it is usually the worst.", "In that growth, with the Fermi level at the valence-band top, the formation energies, in the order in which the donors would pin it, are −2.08 eV for O on N (+), −1.89 eV for the N vacancy (+), −1.35 eV for Se on N (+), −1.60 eV for Ag on N (2+), −0.79 eV for Ag on N (+, spin 1/2), −0.72 eV for interstitial N (+), −0.18 eV for Ag on O (+), 0.03 eV for O on Ag (+), 0.11 eV for interstitial Ag (+), 0.54 eV for interstitial Se (2+), 0.52 eV for Se on Ag (+), 1.61 eV for Se on O (2+), 1.11 eV for interstitial Se (+, spin 1/2), 1.25 eV for Se on O (+, spin 1/2), 6.68 eV for O on Se (2+, spin 1) and 5.61 eV for O on Se (+, spin 3/2). Where a defect costs more at a greater charge, by these energies it never takes that charge with the Fermi level in the gap. For the NSeO₃ vacancy (3+) and O on Se (3+) there is only a rough estimate from PBEsol, by which each would pin the Fermi level later. O on N (+) has 1 Se at 1.70 Å and 3 Ag at 2.33 Å, where N had 1 Se at 1.73 Å and 3 Ag at 2.15 Å.", "n-type limit: 1.33 eV, counted from the conduction-band bottom into the gap. With the Fermi level there, the N vacancy (−) costs nothing. This is in the same growth.", "In that growth, with the Fermi level at the conduction-band bottom, the formation energies, in the order in which the acceptors would pin it, are −1.33 eV for the N vacancy (−), −0.04 eV for the Ag vacancy (−), 0.09 eV for O on Ag (−, spin 1), 2.05 eV for interstitial O (2−), 4.10 eV for O on Se (3−, spin 1/2), 1.71 eV for N on O (−), 1.97 eV for interstitial O (−, spin 1/2), 2.09 eV for Ag on O (−), 4.27 eV for O on Se (2−), 2.39 eV for N on Se (−), 2.96 eV for interstitial N (−) and 5.27 eV for O on Se (−, spin 1/2). Where a defect costs more at a greater charge, by these energies it never takes that charge with the Fermi level in the gap. For the Se vacancy (6−), interstitial N (3−), O on Se (4−), O on Se (6−), O on Se (8−), O on Se (5−), Ag on O (3−), Se on O (2−) and Se on O (4−) there is only a rough estimate from PBEsol, by which each would pin the Fermi level later. Around the N vacancy (−), its nearest Se (at first 1.73 Å away) moves about 0.1 Å inwards.", "The O vacancy (2+), the O vacancy (+), the N vacancy (3+), the N vacancy (2+), interstitial N (3+), interstitial N (2+), interstitial Se (6+), interstitial Se (4+), interstitial Se (5+), interstitial Se (3+), O on Ag (3+), O on Ag (2+), O on Se (4+), N on Ag (2+), N on Ag (+), Ag on O (3+), Ag on O (2+), Ag on N (4+), Ag on N (3+), Se on O (4+), Se on O (3+), Se on Ag (5+), Se on Ag (3+), Se on Ag (4+) and Se on Ag (2+) are left out, since each doesn't hold that charge here, and takes electrons from the valence band or from distant atoms. The N vacancy (3−), the N vacancy (2−), O on Ag (3−), O on Ag (2−), N on Ag (2−), N on Ag (−), Ag on N (2−) and Ag on N (−) are left out, since each doesn't hold that charge here, and gives electrons to the conduction band or to distant atoms. Whether a defect holds a charge was tested only in PBEsol or r²SCAN, so a state that is left out might be held with the Fermi level between r²SCAN's band edge and HSE06's. One of the runs for O on Se (−, spin 1/2) gave no usable energy, so a cheaper form may have been missed. A hole or an electron in a wide orbital that is made of a band's own states is taken to move with that band's edge from r²SCAN to HSE06. The formation energies above include that change, which is 1.89 eV for O on Se (2+, spin 1), 0.63 eV for O on Se (+, spin 3/2), 1.26 eV for Se on O (2+), 0.63 eV for Se on O (+, spin 1/2), 0.63 eV for O on Se (−, spin 1/2) and 0.60 eV for Ag on O (−)."]}, "run_times": {"this_property": ["Our DFT code, r²SCAN single point (16 atoms, 50 k-points): 12 s on 4 vCPUs (AMD EPYC).", "Our DFT code, HSE06 single point (16 atoms, 80 k-points): 56 s on 16 vCPUs (AMD EPYC).", "Our DFT code, r²SCAN single point with band energies (16 atoms, 108 k-points, bands at 4 k-points): 10 s on 4 vCPUs (AMD EPYC).", "Our DFT code, r²SCAN DFPT Γ-point phonons, permittivity and Born charges with their ground state (16 atoms, 108 k-points, further k-points of its own for the field's response): 1.9 min on 16 vCPUs (AMD EPYC).", "pydefect, finite-size charge corrections, 172 runs: 2 to 4 s each on 4 vCPUs, summing to 7.1 min.", "Its runs, timed or not, include those on the perfect crystal, and any on an element, but not those behind its hull of competing phases."]}}